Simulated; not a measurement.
{"formula": "Bi12SiO20", "space_group": "I23", "property": "relaxed structure and ground state", "method": {"name": "AM05", "program": "VASP 6.6.1", "in_general": "The crystal is relaxed with density functional theory in VASP, a plane-wave PAW code, using AM05, a GGA functional, with spin. DFT starts from a learned potential's guess (PET-MAD or PET-OMat) where that lies near the starting structure, and from the starting structure too where the guess goes far. A few collinear magnetic orders are tried wherever a moment survives, and the relaxation keeps the starting symmetry unless such an order lowers it. All this is at 0 K, for perfectly ordered crystals, without zero-point energy, spin–orbit coupling, a Hubbard U or long-range dispersion forces. VASP gives the energies, forces and stresses, and our own optimiser moves the atoms and the cell, with the stress corrected for the finite cutoff.", "caveats": ["Spin–orbit coupling, which is left out, may narrow this gap. In our tests on 266 insulators with bismuth, pooled over methods from PBE and r²SCAN to hybrids and G₀W₀, it took 0.45 eV off the gap in the median, and up to 1.7."]}, "structure": {"cell": {"a": 10.132}, "sites": [["Bi", "24f", 0.0159, 0.176, 0.3179], ["Si", "2a", 0, 0, 0], ["O", "8c", 0.1984, 0.1984, 0.1984], ["O", "8c", 0.4054, 0.4054, 0.4054], ["O", "24f", 0.0117, 0.368, 0.7518]], "relaxed_in": "AM05", "starting_structure": "a measured one from the Crystallography Open Database", "before_relaxation": {"space_group": "I23", "cell": {"a": 10.104}, "sites": [["Bi", "24f", 0.0159, 0.1757, 0.3173], ["Si", "2a", 0, 0, 0], ["O", "8c", 0.1965, 0.1965, 0.1965], ["O", "8c", 0.406, 0.406, 0.406], ["O", "24f", 0.0147, 0.3655, 0.7528]]}}, "values": {"volume_Å3_per_atom": 15.76, "density_g_per_cm3": 9.12, "band_gap_eV": 2.46, "least_direct_gap_eV": 2.76, "magnetic_order": "none"}, "measured": ["Measured at an unlisted temperature: a = 10.104 Å (Appl. Phys. A 74, S1016, 2002; COD 1533225). The relaxed volume is 0.8% larger. In the measured cell, the relaxed fractional coordinates put every atom within 0.05 Å of its measured place."], "notes_on_the_results": {"notes": ["Relaxed Bi₁₂SiO₂₀: space group I23, 33 atoms in the primitive cell, 15.76 Å³ per atom, 9.12 g/cm³", "Neighbours: Bi has 5 O (3 at 2.09 to 2.23 and 2 at 2.59 to 2.66 Å) [1 more O at 3.07 Å]. Si has 4 O at 1.66 Å [SiO₄ tetrahedron]. O1 has 3 Bi at 2.22 Å. O2 has 1 Si at 1.66 Å and 3 Bi at 2.66 Å. O3 has 3 Bi (1 at 2.09, 1 at 2.23 and 1 at 2.59 Å, the nearest two 119° apart). The shortest Bi–Bi distance is 3.58 Å and Bi–Si 3.69 Å.", "Elemental O couldn't be calculated in AM05, so there is no formation energy.", "Magnetism: no moments survive from a start with parallel spins.", "Band gap (AM05): 2.46 eV, indirect, from Γ to H. The least direct gap is 2.76 eV, at a point near k = (0.6, 0, 0). Spin–orbit coupling, which is left out, may narrow this gap. In our tests on 266 insulators with bismuth, pooled over methods from PBE and r²SCAN to hybrids and G₀W₀, it took 0.45 eV off the gap in the median, and up to 1.7. Here k is in the reciprocal axes of the conventional cell."]}, "run_times": {"this_calculation": ["The learned potential PET-MAD, first guess at the structure, which DFT may not use (33 atoms): 16 s on 4 vCPUs (AMD EPYC).", "VASP, AM05 single point (33 atoms, 3×3×3 k-mesh, spin-polarised, light settings): 2.2 min on 32 vCPUs (AMD EPYC).", "The learned potential PET-OMat, finite-difference Hessian to precondition DFT's relaxation, 2 runs (33 atoms): 8 to 9 s each on 4 vCPUs (AMD EPYC).", "VASP, AM05 relaxation, 2 runs (33 atoms): 5.5 min (4×4×4 k-mesh, 3 steps) and 7.5 min (3×3×3 k-mesh, 5 steps) on 32 vCPUs (AMD EPYC).", "VASP, AM05 single point with band energies (33 atoms, 3×3×3 k-mesh, bands at 71 k-points): 13 min on 32 vCPUs (AMD EPYC).", "Together these used 15 vCPU-hours."]}}